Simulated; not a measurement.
{"property": "hyperfine couplings of a paramagnetic defect, as ESR and ENDOR would see them", "host": "bulk hexagonal BN", "formula": "BN", "defect": "Si on a site of B next to a vacancy of B", "symbol": "Si_B–v_B", "charge": -3, "spin_S": "1/2", "method": "Every coupling is calculated by DFT, and not measured, in the plane-wave PAW program VASP 6.6.1 (a patched build), with the tensors as in Szász, Hornos, Marsman and Gali (Phys. Rev. B 88, 075202). Each is under its method's name: the screened hybrid HSE06; DD-PBE0, an unscreened hybrid with a share of 1/ε∞ = 0.262 of exact exchange (with ε∞ from r²SCAN in our DFT code); the meta-GGA r²SCAN; or the GGA PBEsol. With less exact exchange a trapped carrier tends to spread further. The cell has 168 sites, on the measured lattice (Wyckoff, Crystal Structures, volume 1, 1963), with the Γ point alone, a cutoff of 400 eV and the PAW files B, N and Si_GW. The starting structure and the spin came from an earlier search over sites, shapes and spins, in r²SCAN and HSE06 in our DFT code. HSE06 relaxed it at that spin, aiming at forces under 0.05 eV/Å. Each method was then made self-consistent at that one structure and spin, from HSE06's orbitals. The contact term includes VASP's perturbative term for the core's polarisation at B and N, which VASP finds with a GGA's potential in every method. It leaves out the frozen core's polarisation at Si. The calculation is scalar-relativistic, with no spin–orbit coupling, and so has no g shift and no orbital term. It has no vibrations either. Nuclear spins, moments and abundances are from EasySpin's table, after Stone (IAEA INDC(NDS)-0658 and 0650).", "lab_check": "For nuclei other than transition-metal guests' own, the method passed its check against 73 measured couplings of 45 centres: HSE06's median error in a coupling's size was 7%, with 65 within 30%. DD-PBE0's was 7%, r²SCAN's 10% and PBEsol's 19%. HSE06's median error in 16 measured quadrupole couplings' sizes was 8%, and 58 of 71 centres had the point group of their source's model. Signs weren't checked, and many of the measured values were read from abstracts or from others' tables. Another 8 measured centres have no finished calculation.", "known_error": "In tests in HSE06 on a few centres, the largest coupling of the atom with the most spin changed by up to 7% in a cell twice as large (5 centres, in SiC, AlN, Si₃N₄ and HfO₂), by up to 3% with a higher cutoff and finer grids (9 centres), and by under 1% when relaxed further (10). In the first two of those tests, weaker couplings changed by up to 11% and 6%. All of those were at the Γ point. For five more centres in smaller cells of InGaZnO₄, In₂O₃ and ZnO, three of them at a mean-value point, the higher cutoff and finer grids changed none by over 4%. In narrower gaps the spin reaches further, and the errors are larger: for Se⁺ in Si, in PBEsol, 512 sites on a mesh changed the nearest Si's coupling by about 20%, and a weaker one by over a factor of two. Each PAW file was tested on a few small radicals or free ions, against all-electron X2C in PySCF in the same functional, with the coupling's operator by our own code. Each isotope below has VASP's error in a for the worst test with s-like spin, and for the worst with pure p or d spin, whose a comes from polarisation alone, where there was such a test. Those errors are percentages of the all-electron HSE06 value, and a positive one lies on the side away from zero. With p or d spin, much of r²SCAN's and PBEsol's difference from HSE06 in a is this error in the core's treatment, so b and the atoms' spins compare the functionals more fairly. The field gradients weren't tested in that way. Quadrupole couplings of B, Zn, Ga, Ge and In may be somewhat off. Searching 61 defects again, with three times the random moves, found a lower state at 7 of their 183 stable charges (4%).", "definitions": "Couplings are for H = S·A·I, with the state's whole spin S, and include the sign of the isotope's magnetic moment. The isotropic part a is the contact term. The axial part b is half of the dipolar principal value of largest size, so an axial tensor has a + 2b along its axis and a − b across it. At g = 2, 28.0 MHz splits a line by 1 mT. Vzz is the electric field gradient's principal value of largest size, and η is |Vxx − Vyy|/|Vzz|. In the methods other than HSE06, b and Vzz are from the principal values whose axes lie nearest to HSE06's. An atom's spin is the net spin, in electrons, of all the space that is nearer to it than to any other atom, so a vacancy's is shared among its neighbours. The parts by angular momentum are those within its PAW sphere, which misses much of a diffuse orbital and can take in some of a neighbour's. Places are in Å from the defect's middle. They and the axes are in the Cartesian frame of the primitive cell below. A small v is a vacancy.", "structure_in_HSE06": {"in_words": "One N lies between the sites, with 2 B at 1.44 to 1.57 Å and 1 Si at 1.69 Å. One Si lies 0.44 Å from a 3-fold site of B, with 3 N at 1.69 to 1.80 Å. A 3-fold site of B is empty, 1.91 Å from the N and 2.07 Å from the Si. A 3-fold site of N is empty, 1.11 Å from the N and 1.08 Å from the Si. The two empty sites are 1.45 Å apart. Those two atoms are 1.69 Å apart. Of the host's other atoms, these have drawn together: B–N from 3.33 to 1.62 Å. A host's atom between the sites, with an empty site beside it, has sometimes just swung aside, with its bonds whole.", "atoms_as_element_x_y_z_spin": ["N 0.51 0.16 -0.83 0.07", "Si 0.12 -1.00 0.33 0.55", "B 1.55 0.83 -0.09 0.03", "N -2.26 -0.05 0.40 0.02", "B 0.36 0.09 -2.39 0.02", "N -1.12 -2.17 0.18 0.03", "N 1.55 -2.10 0.33 0.05", "N -0.94 2.45 1.17 0.00", "B -0.93 2.23 2.78 0.00"]}, "spin_on_all_atoms_by_element": {"HSE06": {"B": 0.16, "N": 0.28, "Si": 0.55}, "DD-PBE0": {"B": 0.16, "N": 0.28, "Si": 0.55}, "r²SCAN": {"B": 0.16, "N": 0.28, "Si": 0.55}, "PBEsol": {"B": 0.2, "N": 0.3, "Si": 0.5}}, "isotopes": {"²⁹Si": {"I": "1/2", "γ/2π_MHz/T": -8.465, "natural_abundance_percent": 4.6832, "tests_on_radicals": {"with s-like spin": {"all_electron_a_in_HSE06_MHz": -416, "VASP's_error_percent": {"HSE06": 1, "r²SCAN": -5, "PBEsol": 2}}, "with pure p spin": {"all_electron_a_in_HSE06_MHz": -145, "VASP's_error_percent": {"HSE06": 3, "r²SCAN": -15, "PBEsol": 8}}, "VASP's_error_in_b_in_HSE06_percent": -1}}, "¹⁴N": {"I": "1", "γ/2π_MHz/T": 3.078, "Q_barn": 0.02044, "natural_abundance_percent": 99.632, "tests_on_radicals": {"with s-like spin": {"all_electron_a_in_HSE06_MHz": 127, "VASP's_error_percent": {"HSE06": 2, "r²SCAN": 13, "PBEsol": 5}}, "with pure p spin": {"all_electron_a_in_HSE06_MHz": 26.2, "VASP's_error_percent": {"HSE06": 6, "r²SCAN": 67, "PBEsol": 22}}, "VASP's_error_in_b_in_HSE06_percent": 3}}, "¹¹B": {"I": "3/2", "γ/2π_MHz/T": 13.663, "Q_barn": 0.04059, "natural_abundance_percent": 80.1, "tests_on_radicals": {"with s-like spin": {"all_electron_a_in_HSE06_MHz": 375, "VASP's_error_percent": {"HSE06": 1, "r²SCAN": 2, "PBEsol": 4}}, "with pure p spin": {"all_electron_a_in_HSE06_MHz": -22.0, "VASP's_error_percent": {"HSE06": 99, "r²SCAN": -81, "PBEsol": 5}}, "VASP's_error_in_b_in_HSE06_percent": 2}}}, "about_the_shells": "No symmetry was imposed on the runs. The approximate point group has those of the crystal's operations that keep the nearby atoms within 0.07 Å (0.2 Å in a flexible network, if its bonds match), and the main spins and their couplings within 15%, in HSE06 or on a mesh if one was run. Spins and tensors are averaged over it, since the supercell and its k-point often have less symmetry than the defect. Where they split like nuclei by more than that, the group found is too low. A shell is the nuclei of one element that lie about as far from the defect's middle and whose principal values match within about 5% of the largest, by symmetry or by chance. Its values are their mean, and its place, neighbours and axis are those of one of them. Only the defect's own atoms, those with the most spin and the most strongly coupled are given, and none that lies nearly as close to the defect's image in the next cell. The values are for one frozen structure, whose spin can be gathered on fewer atoms than ESR finds. A real centre that hops or tunnels between like distortions shows their average, and one on another of the host's sites may differ.", "approximate_point_group": "C1", "shells": [{"nucleus": "²⁹Si", "count": 1, "role": "the defect's own and the one with the most spin in HSE06", "place_Å": "0.12 -1.00 0.33", "neighbours": "3 N at 1.69 to 1.80 Å", "spin_on_each_atom": {"HSE06": 0.553, "DD-PBE0": 0.554, "r²SCAN": 0.551, "PBEsol": 0.504}, "spin_in_its_sphere_in_HSE06": {"s": 0.08, "p": 0.169, "d": 0.016}, "isotropic_a_MHz": {"HSE06": -722, "DD-PBE0": -727, "r²SCAN": -748, "PBEsol": -642}, "axial_b_MHz": {"HSE06": -58.8, "DD-PBE0": -59.0, "r²SCAN": -58.1, "PBEsol": -53.4}, "principal_values_in_HSE06_MHz": [-840, -665, -662], "axis_of_b_in_HSE06": "0.04 0.40 0.92"}, {"nucleus": "¹⁴N", "count": 1, "role": "the defect's own", "place_Å": "0.51 0.16 -0.83", "from_the_nearest_atom_with_the_most_spin_Å": 1.69, "neighbours": "2 B at 1.44 to 1.57 Å and 1 Si at 1.69 Å", "spin_on_each_atom": {"HSE06": 0.075, "DD-PBE0": 0.075, "r²SCAN": 0.075, "PBEsol": 0.077}, "spin_in_its_sphere_in_HSE06": {"s": 0.009, "p": 0.051}, "isotropic_a_MHz": {"HSE06": 24.8, "DD-PBE0": 24.9, "r²SCAN": 26.7, "PBEsol": 22.8}, "core's_part_of_a_in_HSE06_MHz": -3.54, "axial_b_MHz": {"HSE06": 4.3, "DD-PBE0": 4.29, "r²SCAN": 4.38, "PBEsol": 4.22}, "principal_values_in_HSE06_MHz": [33.4, 20.7, 20.3], "axis_of_b_in_HSE06": "-0.43 -0.04 0.90", "quadrupole_coupling_eQVzz/h_MHz": {"HSE06": -3.32, "DD-PBE0": -3.33, "r²SCAN": -3.26, "PBEsol": -3.06}, "η_in_HSE06": 0.43}, {"nucleus": "¹¹B", "count": 1, "place_Å": "0.36 0.09 -2.39", "from_the_nearest_atom_with_the_most_spin_Å": 2.94, "neighbours": "4 N at 1.54 to 1.57 Å", "spin_on_each_atom": {"HSE06": 0.024, "DD-PBE0": 0.024, "r²SCAN": 0.025, "PBEsol": 0.025}, "spin_in_its_sphere_in_HSE06": {"s": 0.005, "p": 0.017}, "isotropic_a_MHz": {"HSE06": 24.3, "DD-PBE0": 24.3, "r²SCAN": 27.2, "PBEsol": 24.9}, "core's_part_of_a_in_HSE06_MHz": -2.39, "axial_b_MHz": {"HSE06": 3.04, "DD-PBE0": 3.04, "r²SCAN": 3.2, "PBEsol": 3.08}, "principal_values_in_HSE06_MHz": [30.4, 21.3, 21.2], "axis_of_b_in_HSE06": "0.14 0.01 0.99", "quadrupole_coupling_eQVzz/h_MHz": {"HSE06": 0.29, "DD-PBE0": 0.29, "r²SCAN": 0.31, "PBEsol": 0.28}, "η_in_HSE06": 0.52}, {"nucleus": "¹⁴N", "count": 1, "place_Å": "1.55 -2.10 0.33", "from_the_nearest_atom_with_the_most_spin_Å": 1.8, "neighbours": "2 B at 1.43 Å and 1 Si at 1.80 Å", "spin_on_each_atom": {"HSE06": 0.05, "DD-PBE0": 0.05, "r²SCAN": 0.049, "PBEsol": 0.049}, "spin_in_its_sphere_in_HSE06": {"s": 0.007, "p": 0.027}, "isotropic_a_MHz": {"HSE06": 21.7, "DD-PBE0": 21.8, "r²SCAN": 23.3, "PBEsol": 19.7}, "core's_part_of_a_in_HSE06_MHz": -1.79, "axial_b_MHz": {"HSE06": 2.45, "DD-PBE0": 2.46, "r²SCAN": 2.52, "PBEsol": 2.28}, "principal_values_in_HSE06_MHz": [26.6, 19.3, 19.2], "axis_of_b_in_HSE06": "0.62 -0.61 -0.49", "quadrupole_coupling_eQVzz/h_MHz": {"HSE06": -0.68, "DD-PBE0": -0.68, "r²SCAN": -0.7, "PBEsol": -0.67}, "η_in_HSE06": 0.4}, {"nucleus": "¹⁴N", "count": 1, "place_Å": "-2.26 -0.05 0.40", "from_the_nearest_atom_with_the_most_spin_Å": 2.56, "neighbours": "2 B at 1.38 to 1.39 Å", "spin_on_each_atom": {"HSE06": 0.021, "DD-PBE0": 0.021, "r²SCAN": 0.021, "PBEsol": 0.023}, "spin_in_its_sphere_in_HSE06": {"s": 0.003, "p": 0.011}, "isotropic_a_MHz": {"HSE06": 7.59, "DD-PBE0": 7.68, "r²SCAN": 8.59, "PBEsol": 6.76}, "core's_part_of_a_in_HSE06_MHz": -0.68, "axial_b_MHz": {"HSE06": 0.94, "DD-PBE0": 0.95, "r²SCAN": 1.0, "PBEsol": 0.98}, "principal_values_in_HSE06_MHz": [9.47, 6.7, 6.61], "axis_of_b_in_HSE06": "0.97 0.18 0.17", "quadrupole_coupling_eQVzz/h_MHz": {"HSE06": -2.28, "DD-PBE0": -2.29, "r²SCAN": -2.2, "PBEsol": -2.07}, "η_in_HSE06": 0.83}, {"nucleus": "¹⁴N", "count": 1, "place_Å": "-1.12 -2.17 0.18", "from_the_nearest_atom_with_the_most_spin_Å": 1.71, "neighbours": "2 B at 1.41 to 1.45 Å and 1 Si at 1.71 Å", "spin_on_each_atom": {"HSE06": 0.032, "DD-PBE0": 0.033, "r²SCAN": 0.031, "PBEsol": 0.031}, "spin_in_its_sphere_in_HSE06": {"s": 0.002, "p": 0.019}, "isotropic_a_MHz": {"HSE06": 5.54, "DD-PBE0": 5.59, "r²SCAN": 6.64, "PBEsol": 3.88}, "core's_part_of_a_in_HSE06_MHz": -1.51, "axial_b_MHz": {"HSE06": 1.86, "DD-PBE0": 1.87, "r²SCAN": 1.89, "PBEsol": 1.69}, "principal_values_in_HSE06_MHz": [9.26, 3.75, 3.61], "axis_of_b_in_HSE06": "0.49 0.47 0.74", "quadrupole_coupling_eQVzz/h_MHz": {"HSE06": -0.42, "DD-PBE0": -0.42, "r²SCAN": -0.46, "PBEsol": -0.47}, "η_in_HSE06": 0.97}, {"nucleus": "¹⁴N", "count": 1, "place_Å": "0.32 -1.39 3.57", "from_the_nearest_atom_with_the_most_spin_Å": 3.27, "neighbours": "3 B at 1.44 to 1.47 Å", "spin_on_each_atom": {"HSE06": 0.032, "DD-PBE0": 0.032, "r²SCAN": 0.033, "PBEsol": 0.031}, "spin_in_its_sphere_in_HSE06": {"s": 0.002, "p": 0.014}, "isotropic_a_MHz": {"HSE06": 6.12, "DD-PBE0": 6.16, "r²SCAN": 7.12, "PBEsol": 5.74}, "core's_part_of_a_in_HSE06_MHz": -1.01, "axial_b_MHz": {"HSE06": 1.29, "DD-PBE0": 1.3, "r²SCAN": 1.39, "PBEsol": 1.18}, "principal_values_in_HSE06_MHz": [8.7, 4.87, 4.8], "axis_of_b_in_HSE06": "0.01 -0.18 0.98", "quadrupole_coupling_eQVzz/h_MHz": {"HSE06": -0.18, "DD-PBE0": -0.19, "r²SCAN": -0.15, "PBEsol": -0.14}, "η_in_HSE06": 0.06}, {"nucleus": "¹¹B", "count": 1, "place_Å": "0.30 0.06 3.37", "from_the_nearest_atom_with_the_most_spin_Å": 3.23, "neighbours": "3 N at 1.42 to 1.47 Å", "spin_on_each_atom": {"HSE06": 0.042, "DD-PBE0": 0.042, "r²SCAN": 0.039, "PBEsol": 0.044}, "spin_in_its_sphere_in_HSE06": {"p": -0.002}, "isotropic_a_MHz": {"HSE06": -0.81, "DD-PBE0": -0.8, "r²SCAN": -0.52, "PBEsol": -0.1}, "core's_part_of_a_in_HSE06_MHz": 0.48, "axial_b_MHz": {"HSE06": 1.02, "DD-PBE0": 1.01, "r²SCAN": 0.93, "PBEsol": 1.17}, "principal_values_in_HSE06_MHz": [-1.85, -1.81, 1.24], "axis_of_b_in_HSE06": "-0.02 0.29 0.96", "quadrupole_coupling_eQVzz/h_MHz": {"HSE06": 3.57, "DD-PBE0": 3.59, "r²SCAN": 3.59, "PBEsol": 3.28}, "η_in_HSE06": 0.26}], "agreement_between_methods": {"about": "Each is against HSE06. The overlap is 1 − Σ|s − s′|/Σ(|s| + |s′|) over all atoms, and is 1 where their spins are the same. The counts and the mean are over the shells above that have a principal value of 5 MHz or more in HSE06, and the mean is of the changes' sizes, in the principal value whose axis lies nearest to that of HSE06's largest. DD-PBE0 has nearly HSE06's share of exact exchange in this host, so their agreement is little test.", "DD-PBE0": {"overlap_of_the_atoms'_spins": 1.0, "shells_with_the_same_sign_of_a": "7 of 7", "same_strongest_shell": true, "mean_change_in_the_largest_principal_value_percent": 1}, "r²SCAN": {"overlap_of_the_atoms'_spins": 0.99, "shells_with_the_same_sign_of_a": "7 of 7", "same_strongest_shell": true, "mean_change_in_the_largest_principal_value_percent": 9}, "PBEsol": {"overlap_of_the_atoms'_spins": 0.95, "shells_with_the_same_sign_of_a": "7 of 7", "same_strongest_shell": true, "mean_change_in_the_largest_principal_value_percent": 9}}, "host_crystal": {"space_group": "P6_3/mmc", "primitive_cell_Å": ["2.5040 0.0000 0.0000", "-1.2520 2.1685 0.0000", "0.0000 0.0000 6.6610"], "supercell_matrix": [[-2, 3, -1], [-2, 3, 1], [5, 3, -1]], "nearest_image_Å": 12.8}, "run_times": ["a rough start in PBEsol or PBEsol+U, an HSE06 relaxation, and the couplings in HSE06 and then in the three other methods, in VASP (167 atoms): 1,841 s on 16 vCPUs (AMD EPYC)."]}